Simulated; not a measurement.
{"formula": "NiRhCuSn", "space_group": "F-43m", "property": "magnetic ground state among collinear orders", "method": {"name": "r²SCAN", "program": "dft", "known_error": "On metals of V to Ni other than oxides and halides in our tests, it told rightly whether a magnet has a net moment or is an antiferromagnet in 82 of 96, made strong magnets' net moments 14% too large on average, and gave moments to 13 of 22 that have no magnetic order. Its competing phases and elements may have used any of our builds. Put on one zero, their energies agreed within 0.13 meV per atom in nine of ten, but about one magnetic run in fifty ended in another state."}, "notes": ["The moments are spins alone, and a site's is that within a sphere whose radius is about 0.4 of its atom's shortest bond.", "The values with spin–orbit coupling rest on a further run, with no atom moved and the spins started along c. All the others leave it out.", "The polarisation is averaged over about 0.1 eV.", "Moments that are too large can reverse the polarisation's sign, as they do in iron.", "In our tests r²SCAN made most magnetic metals' net moments too large, a few by over half. A weak moment can be several times too large, and even a large one may not be real."], "caution": "Some of these results are doubtful; see the notes after them.", "structure": {"cell": {"a": 6.056}, "sites": [["Ni", "4a", 0, 0, 0], ["Rh", "4b", 0.5, 0.5, 0.5], ["Cu", "4c", 0.25, 0.25, 0.25], ["Sn", "4d", 0.75, 0.75, 0.75]], "relaxed_in": "r²SCAN", "starting_structure": "a calculated one from the Alexandria database"}, "values": {"magnetic_order": "ferromagnetic", "kind_of_order_is_decided_in_this_method": false, "net_moment_μB_per_formula_unit": 0.18, "magnetisation_T": 0.039, "site_moments_μB": {"Ni": 0.12, "Rh": 0.08}, "spin_polarisation_at_fermi_level_percent": 0, "with_spin_orbit": {"sizes_of_spin_moments_μB": {"Ni": 0.19}, "net_spin_moment_μB_per_formula_unit": 0.29}, "without_it_on_the_same_k_points": {"sizes_of_spin_moments_μB": {"Ni": 0.2}, "net_spin_moment_μB_per_formula_unit": 0.3}, "list_of_orders": [{"order": "parallel spins", "energy_meV_per_magnetic_atom": 0}, {"order": "no moments", "energy_meV_per_magnetic_atom": 5.1}]}, "ground_state": {"method": "r²SCAN", "program": "dft", "energy_above_hull_meV_per_atom": 52}, "notes_on_the_results": {"notes": ["By their coarse meshes of k-points, the list's energies can be several meV off.", "The magnetic order is undecided, since the lowest states are too close to rank with confidence. The values are for one of them. DFT often gives a metal weak moments that the real one lacks, so this one's may not be real.", "This is the lowest state found from four collinear starts. The list's distances and energies, per Ni or Rh atom, are from rougher runs with fewer k-points, on the structure relaxed from parallel spins. With the two compared states relaxed and with the full k-points, the best other state lies 0.7 meV per Ni or Rh atom higher.", "Its states at the Fermi level have no value with spin–orbit coupling, since the ground state and the further runs with it and without it don't all have the same net moment, which may or may not be the coupling's doing."]}}